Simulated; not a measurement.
{"formula": "PtS", "space_group": "P4_2/m", "property": "point defect", "of": {"defect": "As on S's site"}, "method": {"name": "r²SCAN supercell at one k-point, searched from several starting structures in PBEsol, corrected for its size, and set against HSE06's band edges", "program": "VASP 6.6.1, with our DFT code for the band edges and the permittivity, and pydefect 0.10.1 for the correction", "known_error": "Twenty-four acceptors' levels were 0.26 eV from measured ones on average, and mostly too deep; formation energies were 0.5 eV off for Schottky and Frenkel pairs, nearly all in halides, and a like calculation of neutral oxygen vacancies was 0.8 eV off."}, "notes": ["This method has missed carriers that trap themselves on low-spin Co in its oxides, so it may miss one on Pt here, and a level near a band edge may in truth be deeper.", "Only the nearest neighbours are listed, so longer bonds may be left out.", "The remaining notes are on the crystal's structure and ground state.", "A real form can lie above another if it is made at high pressure or temperature. DFT can also misrank two forms, as r²SCAN puts rutile above anatase, and hcp Co above bcc."], "caution": "Some of these results are doubtful; see the notes after them.", "structure": {"cell": {"a": 6.45, "c": 6.616}, "sites": [["Pt", "2c", 0, 0.5, 0], ["Pt", "2e", 0, 0, 0.25], ["Pt", "4j", 0.4709, 0.2556, 0], ["S", "8k", 0.1937, 0.3072, 0.2269]], "relaxed_in": "r²SCAN", "starting_structure": "a calculated one from the Materials Project"}, "values": {"host_band_gap_eV": 1.25, "stable_charges": [-1], "further_charges_may_be_stable": true, "transition_levels": [], "formation_energy_with_fermi_level_at_valence_band_top_eV": {"-1": 1.64}, "formation_energy_with_fermi_level_in_mid_gap_eV": 1.02, "growth_for_these_energies": {"favours_the_defect": "most", "chemical_potentials_from_elements_at_0_K_eV": {"As": -0.88, "S": -0.99}, "in_equilibrium_with": ["solid Pt₅As₂ (structure by analogy)", "solid PtAs₂ from the Materials Project"]}}, "ground_state": {"method": "r²SCAN", "program": "our DFT code", "energy_above_hull_meV_per_atom": 36, "magnetic_order": "none"}, "notes_on_the_results": {"notes": ["Charges from +1 to −1 were calculated, in a supercell of 64 atoms whose images lie 11.3 Å apart. There, at one mean-value k-point, away from Γ, VASP relaxed seven defect structures with PBEsol, and then, with r²SCAN, the best at each charge that the defect held. A relaxation stops, often at its first step in the second functional, once it is predicted to gain under 4 meV more in the first or 8 meV in the second, and that gain is counted. One that runs out of steps may have up to 50 meV left. The size correction (after Kumagai and Oba) uses a static permittivity of 15.3 to 15.9 by axis, from our DFT code's perturbation theory with r²SCAN. That functional gives this crystal a direct gap of only 0.54 eV, so the permittivity is a rough one, from a coarse k-mesh that avoids the points of high symmetry.", "Aligned by the mean electrostatic potential, HSE06's valence-band top lies 0.56 eV below r²SCAN's, and its conduction-band bottom 0.30 eV above r²SCAN's, whose gap is 0.39 eV with the supercell's settings. These values leave out spin–orbit coupling, which narrows the ground state's gap by 0.07 eV. Unless it is said below, a deep level stays put while those edges move, so its depth changes by that edge's shift.", "It isn't clear whether one of its orbitals shifts with a band edge from r²SCAN to HSE06, which leaves its donor level (between 0.85 and 1.25 eV below the conduction-band bottom) and its acceptor level (between 0.06 and 0.40 eV above the valence-band top) unsettled.", "At a charge of −1, it has 4 Pt at 2.37 to 2.41 Å, where S had 4 Pt at 2.32 to 2.36 Å. At a charge of +1, it has 4 Pt at 2.34 to 2.46 Å, where S had 4 Pt at 2.32 to 2.36 Å.", "At a charge of +1, but for the move of the valence-band top to HSE06's, holes are bound hardly more deeply than in the perfect crystal, if at all, and may lie on the host. So that charge isn't counted. Whether a charge more positive than −1 is stable isn't known, since that turns on an energy that this method can't give.", "These numbers aren't settled, and are only for information. With the Fermi level at the valence-band top, the formation energy came out at 0.84 eV at a charge of +1. Counted from the valence-band top, the runs put the level (+1/−1) at 0.40 eV.", "The remaining notes are on the crystal's structure and ground state.", "The crystal lies 36 meV per atom above another structure of this formula, a measured one (COD 1011334) in space group P4_2/mmc.", "In r²SCAN, a gap as narrow as this crystal's is often half the real one, or less."]}, "run_times": {"this_property": ["Our DFT code, r²SCAN single point (16 atoms, 36 k-points): 6 s on 4 vCPUs (AMD EPYC).", "Our DFT code, HSE06 single point with band energies (16 atoms, 54 k-points, bands at 5 k-points): 1.7 min on 16 vCPUs (AMD EPYC).", "Our DFT code, r²SCAN single point with band energies (16 atoms, 5×5×5 k-mesh, bands at 4 k-points): 14 s on 4 vCPUs (AMD EPYC).", "Our DFT code, r²SCAN DFPT permittivity and Born charges with their ground state (16 atoms, 32 k-points): 2.5 min on 16 vCPUs (AMD EPYC).", "Our DFT code, r²SCAN DFPT Γ-point phonons with their ground state (16 atoms, 32 k-points): 10 min on 16 vCPUs (AMD EPYC).", "pydefect, finite-size charge corrections, 6 runs: 1 to 2 s each on 4 vCPUs (AMD EPYC), summing to 10 s.", "Its runs, timed or not, include those on the perfect crystal, and any on an element, but not those behind its hull of competing phases."]}}